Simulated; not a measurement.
{"formula": "KSr2PuO5", "space_group": "Immm", "property": "Bader charges", "method": {"name": "r²SCAN+U (U = 1 eV on Pu), with Bader's analysis of the density", "program": "our DFT code", "known_error": "In our tests on over 100 crystals, our DFT code's and VASP's mean charges of an element differed by 0.01 e in the median, and by about 0.3 e at most, in perchlorates, where our DFT code's match a calculation with all the electrons."}, "notes": ["Sites are numbered by element in the order of the structure's list, and are given only where an element's atoms differ by 0.05 e or more.", "A Bader charge is not an oxidation state: in a salt it's usually smaller, and in an alloy it also counts how the atoms share the space.", "Our own script averages the atoms' charges, and gives any maximum of the density on a bond between two like atoms of a non-metal or metalloid to those atoms.", "The values leave out spin–orbit coupling.", "The remaining notes are on the crystal's structure and ground state.", "With spin–orbit coupling a gap in r²SCAN+U is usually too narrow, so it needn't be nearer the real one than the gap without.", "r²SCAN+U can choose the wrong magnetic order, or give one to a crystal that really has none."], "caution": "The crystal's structure or ground state is in some doubt; see the notes after the results.", "values": {"mean_charges_e": {"K": 0.86, "Sr": 1.59, "Pu": 2.54, "O": -1.31}, "charges_of_unlike_sites_e": {"O1": -1.27, "O2": -1.32}, "mean_basin_volumes_Å3": {"K": 21.7, "Sr": 18.0, "Pu": 14.4, "O": 17.3}}, "structure": {"cell": {"a": 4.29, "b": 6.266, "c": 11.789}, "sites": [["K", "2a", 0, 0, 0], ["Sr", "4j", 0.5, 0, 0.2777], ["Pu", "2c", 0.5, 0.5, 0], ["O", "2d", 0.5, 0, 0.5], ["O", "8l", 0, 0.2235, 0.3643]], "relaxed_in": "r²SCAN+U (U = 1 eV on Pu)", "starting_structure": "a calculated one from the Alexandria database"}, "ground_state": {"method": "r²SCAN+U", "program": "our DFT code", "energy_above_hull_meV_per_atom": 43, "magnetic_order": "antiferromagnetic"}, "notes_on_the_results": {"notes": ["The remaining notes are on the crystal's structure and ground state.", "The ground state's moments on plutonium are the spins alone, without the orbital moments that spin–orbit coupling brings. The real moments on plutonium, and their order, may be quite different, or they may vanish.", "An order of the f orbitals strains the crystal by up to 0.3% and shifts atoms by up to 0.04 Å, which is averaged out in the structure that is given."]}, "run_times": {"this_property": ["Our DFT code, r²SCAN+U single point with Bader charges (18 atoms, 144 k-points, spin-polarised): 32 s on 16 vCPUs (AMD EPYC)."]}}